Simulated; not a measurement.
{"subject": "A step of wet etching: the Si–F bond of Si(SiH₃)₃–F, attacked in water by water, with 1 further water molecule", "context": "The cluster is a free molecule that stands for one site of silicon after a halogen's etch, with no lattice to hold it. The etchant is met in rinses and every aqueous bath. Clusters and etchants are crossed systematically, so this needn't be a workable etch, and one step's rate isn't a film's etch rate.", "cluster_smiles": "[SiH3][Si:1]([SiH3])([SiH3])[F:2]", "etchant_smiles": "[OH2:3]", "numbered_atoms": "1 is the centre, 2 leaves it, and 3 or an atom like it attacks. Protons on N, O, S and halogens are free to move, so the names are of the starting forms.", "total_charge": 0, "method": {"search": "A learned potential (OrbMol-v2), with a correction for the solvent that we fitted to DFT, searched at random for the complexes, intermediates and saddles, with protons passing directly or by way of the other molecules. It kept only paths on which the named etchant breaks the named bond, though a water may bind the centre too, and which leave the cluster's other bonds whole. So an attack by another of the molecules, on another bond or on a capping group may be faster. Most of that search ran on a quicker network that we taught to copy the potential, which then refined the lowest. All structures are closed shells, so no path by way of radicals, or of the solid's own electrons and holes, was searched.", "structures_and_vibrations": "B3LYP-D4 in PySCF, in a C-PCM continuum of water with SMD's radii (but at least 2 Å for metals), then converged the lowest candidates, followed each saddle downhill to both its ends by relaxations in short steps, and gave the vibrations, by differences of its forces. Its basis is def2-SVP on H to F, and def2-TZVP on heavier atoms without the main groups' f functions, with diffuse functions on N, chalcogens and halogens. Every structure, vibration and energy here is from DFT or beyond. ", "energies": "Final energies are single points by PySCF, in the def2-TZVPD basis with density fitting, in SMD's continuum of water at 25 °C, with SMD18's radii for Br and I and at least 2 Å for each metal. Elements past Kr have def2's scalar-relativistic core potentials, and there is no other relativity, no spin–orbit coupling and no counterpoise correction. The second continuum is C-PCM, with 1.2 times the van der Waals radii (1.32 Å for H, and at least 2.4 Å for metals) and no surface tensions. The values in a vacuum are on the same structures. There most ions with two or more negative charges don't bind their last electrons, which only the basis holds in. CCSD(T) is a composite estimate of its basis limit in a vacuum, with ωB97M-V's solvation energy added: Hartree–Fock in quadruple zeta, MP2's correlation extrapolated from triple and quadruple zeta (both by PySCF), and Psi4's DLPNO-CCSD(T) less its local MP2 in triple zeta, with its normal cut-offs, but for a tight one on pairs and looser ones on triples. The bases are jun-cc-pV(n+d)Z for H, B to F and Al to Cl, cc-pwCVnZ for the d block, and aug-cc-pwCVnZ less its highest diffuse shell for the heavier p block, with core potentials from Cu on. The d block's outer cores and the heavier p block's d shells are correlated, and other cores are frozen. On 14 small reactions of ours, the local approximation was 0.014 eV (0.6% of their mean size) from canonical CCSD(T) on average, and at most 0.04 eV (3%), and bound every complex a little too weakly.", "charges_and_bond_orders": "Charges, Wiberg's bond orders (both in intrinsic atomic orbitals) and frontier levels are ωB97M-V's in SMD. Atoms are numbered by their lines in that point's own structure, and angles are in degrees.", "free_energies": "A free energy adds to each method's energy the zero-point and thermal terms of a rigid rotor and harmonic oscillator, with Grimme's free-rotor entropy for soft modes, at 1 mol/L. Each state is the lowest arrangement that was found for it, with no symmetry number or entropy of conformers, so values are for one bond. Changes of conformer and of hydrogen bonds, the moves of protons away from an intermediate's centre or within the reactants' and products' complexes, and a metal's uptake of water are all taken to be fast.", "barriers_and_rates": "The barrier is the largest rise in free energy along the path, from the separate reactants, their complex, or any intermediate that is reached before that rise's top. B3LYP-D4, with estimated thermal terms, judges which minima off the path are so reached. But where such a minimum seemed deep enough to raise the barrier, and its way in lay within about 30 kJ/mol of that top, ωB97M-V at 25 °C settles it for all methods. Every method's barrier is along the path that is lowest by ωB97M-V, which needn't be its own lowest. Rates are Eyring's, with no tunnelling or recrossing. The continuum is that of pure water at 25 °C at every temperature, which is a rough stand-in for a hot or concentrated bath, and its own entropy is counted in the energy. Bringing molecules together costs a gas's entropy here, so a barrier from the separate reactants probably grows too fast with temperature, by roughly 15 kJ/mol in 100 K, and these rates give no reliable activation energy."}, "known_errors": "These calculations missed their check against measurements, in every method. On 31 measured rates of molecules in water, ωB97M-V's barriers are 13 kJ/mol (17%) off on average, which is over a hundredfold in rate. It orders 49 of 53 clearly different pairs of molecules' rates rightly, but its differences are about as far off as the measured ones are large. Against 19 etch rates of Si, Ge and their compounds, each taken as one site's barrier, it's 27 kJ/mol (30%) off, and orders only 16 of 21 clear pairs rightly, so it doesn't predict selectivities. Its 22 activation energies are 30 kJ/mol (51%) too low on average. No molecule tested an oxidation, fluoride's attack on Si, or any bond of Si or Ge but Si–O, and nothing tested HfO₂, ZrO₂, a low-k film or any III–V compound but AlN. In our own tests, three new searches in place of the one, with an earlier and less thorough way of following them up, moved 102 barriers by 4 kJ/mol (6%) on average, 13 of them by over 10, and by at most 26. Converging and vibrating the structures again in a triple-zeta basis on every atom moved 21 smaller cases' barriers by 1.2 kJ/mol (1.4%) on average, and by at most 4. The forces leave out the grid's response. Adding it, on a finer grid, moved 34 structures' free energies by 0.3 kJ/mol on average (0.4% of a typical barrier), and by at most 3.", "separate_reactants": {"about": "The zero of every level is the cluster alone at 1 mol/L, and the etchant together with its waters at 27.7 mol/L, which is pure water's 55.3 shared among such clusters, each in the continuum.", "cluster": {"centre": "Si2", "centre's_charge": 0.55, "centre's_neighbours": [{"atoms": "Si2–F1", "group": "F, which leaves", "length_ang": 1.655, "bond_order": 0.59, "charge": -0.59, "hydrogen_bonds_accepted": 0}, {"atoms": "Si2–Si3", "group": "SiH₃", "length_ang": 2.353, "bond_order": 0.97, "charge": 0.38, "angle_from_the_leaving_atom": 108}, {"atoms": "Si2–Si4", "group": "SiH₃", "length_ang": 2.353, "bond_order": 0.97, "charge": 0.38, "angle_from_the_leaving_atom": 108}, {"atoms": "Si2–Si5", "group": "SiH₃", "length_ang": 2.353, "bond_order": 0.97, "charge": 0.38, "angle_from_the_leaving_atom": 108}], "highest_filled_eV": -9.659, "lowest_empty_eV": 0.557}, "etchant_with_its_waters": {"molecules": "2 H₂O", "highest_filled_eV": -11.431}}, "mechanism": "direct: no adduct of the new group was found to lie on the path", "lowest_path_found": [{"point": "the reactants' complex", "molecules": "Si₄H₉F + 2 H₂O", "free_energy_at_25_C_kJ_per_mol": {"ωB97M-V": 15.1, "PBE0-D3(BJ)": 20.3, "r²SCAN-D4": 18.4, "LC-ωPBE-D3(BJ)": 18.0, "CCSD(T)": 22.4, "ωB97M-V in C-PCM": 15.2}, "energy_without_thermal_terms_by_ωB97M-V_kJ_per_mol": -27.4, "centre": "Si2", "centre's_charge": 0.54, "centre's_neighbours": [{"atoms": "Si2–F5", "group": "F, which leaves", "length_ang": 1.674, "bond_order": 0.55, "charge": -0.62, "hydrogen_bonds_accepted": 0}, {"atoms": "Si2–Si1", "group": "SiH₃", "length_ang": 2.353, "bond_order": 0.97, "charge": 0.39, "angle_from_the_leaving_atom": 104}, {"atoms": "Si2–Si3", "group": "SiH₃", "length_ang": 2.35, "bond_order": 0.97, "charge": 0.39, "angle_from_the_leaving_atom": 105}, {"atoms": "Si2–Si4", "group": "SiH₃", "length_ang": 2.354, "bond_order": 0.97, "charge": 0.39, "angle_from_the_leaving_atom": 104}]}, {"point": "saddle 1", "what": "Between the two ends of its descents, Si2–O6 forms, Si2–F5 breaks, H17 moves from O6 to O7 and H19 moves from O7 to F5.", "unstable_mode_per_cm": "188i", "that_mode_mostly_changes": ["F5–H19", "O6–H17"], "free_energy_at_25_C_kJ_per_mol": {"ωB97M-V": 98.9, "PBE0-D3(BJ)": 97.3, "r²SCAN-D4": 88.9, "LC-ωPBE-D3(BJ)": 101.9, "CCSD(T)": 113.9, "ωB97M-V in C-PCM": 104.0}, "energy_without_thermal_terms_by_ωB97M-V_kJ_per_mol": 53.4, "centre": "Si2", "centre's_charge": 0.68, "centre's_neighbours": [{"atoms": "Si2–F5", "group": "F, which leaves", "length_ang": 1.938, "bond_order": 0.28, "charge": -0.66, "hydrogen_bonds_accepted": 1}, {"atoms": "Si2–Si1", "group": "SiH₃", "length_ang": 2.354, "bond_order": 0.94, "charge": 0.35, "angle_from_the_leaving_atom": 84}, {"atoms": "Si2–Si3", "group": "SiH₃", "length_ang": 2.424, "bond_order": 0.86, "charge": 0.21, "angle_from_the_leaving_atom": 177}, {"atoms": "Si2–Si4", "group": "SiH₃", "length_ang": 2.354, "bond_order": 0.94, "charge": 0.35, "angle_from_the_leaving_atom": 84}, {"atoms": "Si2–O6", "group": "OH", "length_ang": 1.747, "bond_order": 0.61, "charge": -0.79, "hydrogen_bonds_accepted": 1, "angle_from_the_leaving_atom": 82}], "other_changing_bonds": [{"atoms": "F5–H19", "length_ang": 1.621, "bond_order": 0.12}, {"atoms": "O6–H17", "length_ang": 1.358, "bond_order": 0.29}, {"atoms": "O7–H17", "length_ang": 1.097, "bond_order": 0.53}], "other_imaginary_modes_counted_as_real_per_cm": ["23i"]}, {"point": "the products' complex", "molecules": "Si₄H₁₀O + HF + H₂O", "free_energy_at_25_C_kJ_per_mol": {"ωB97M-V": 33.2, "PBE0-D3(BJ)": 24.5, "r²SCAN-D4": 27.3, "LC-ωPBE-D3(BJ)": 28.4, "CCSD(T)": 34.9, "ωB97M-V in C-PCM": 29.0}, "energy_without_thermal_terms_by_ωB97M-V_kJ_per_mol": -2.2, "centre": "Si2", "centre's_charge": 0.49, "centre's_neighbours": [{"atoms": "Si2–F5", "group": "FH, which leaves", "length_ang": 3.768, "bond_order": 0, "charge": -0.58, "hydrogen_bonds_accepted": 0}, {"atoms": "Si2–Si1", "group": "SiH₃", "length_ang": 2.354, "bond_order": 0.96, "charge": 0.37}, {"atoms": "Si2–Si3", "group": "SiH₃", "length_ang": 2.354, "bond_order": 0.96, "charge": 0.37}, {"atoms": "Si2–Si4", "group": "SiH₃", "length_ang": 2.348, "bond_order": 0.98, "charge": 0.39}, {"atoms": "Si2–O7", "group": "OH", "length_ang": 1.688, "bond_order": 0.71, "charge": -0.85, "hydrogen_bonds_accepted": 1}], "imaginary_modes_counted_as_real_per_cm": ["51i"]}], "barrier": {"at_25_C_kJ_per_mol": {"ωB97M-V": 98.9, "PBE0-D3(BJ)": 97.3, "r²SCAN-D4": 88.9, "LC-ωPBE-D3(BJ)": 101.9, "CCSD(T)": 113.9, "ωB97M-V in C-PCM": 104.0}, "range_over_the_methods_kJ_per_mol": 25.0, "that_range_as_percent_of_ωB97M-V's_barrier": 25, "by_ωB97M-V_it_runs": "from the separate reactants to saddle 1", "its_parts_by_ωB97M-V_kJ_per_mol": {"energy_in_a_vacuum": 73.5, "the_continuum": -20.1, "zero_point_energy": 3.8, "thermal_enthalpy": -4.8, "minus_T_times_entropy": 46.4}, "the_same_rise_by_the_structures'_B3LYP-D4_kJ_per_mol": 107.1}, "rates": [{"celsius": 25, "barrier_by_ωB97M-V_kJ_per_mol": 98.9, "log10_of_the_rate_per_second_in_pure_water": {"ωB97M-V": -4.5, "PBE0-D3(BJ)": -4.2, "r²SCAN-D4": -2.8, "LC-ωPBE-D3(BJ)": -5.1, "CCSD(T)": -7.2, "ωB97M-V in C-PCM": -5.4}}, {"celsius": 80, "barrier_by_ωB97M-V_kJ_per_mol": 107.4, "log10_of_the_rate_per_second_in_pure_water": {"ωB97M-V": -3.0, "PBE0-D3(BJ)": -2.8, "r²SCAN-D4": -1.5, "LC-ωPBE-D3(BJ)": -3.5, "CCSD(T)": -5.2, "ωB97M-V in C-PCM": -3.8}}, {"celsius": 160, "barrier_by_ωB97M-V_kJ_per_mol": 119.7, "log10_of_the_rate_per_second_in_pure_water": {"ωB97M-V": -1.5, "PBE0-D3(BJ)": -1.3, "r²SCAN-D4": -0.3, "LC-ωPBE-D3(BJ)": -1.9, "CCSD(T)": -3.3, "ωB97M-V in C-PCM": -2.1}}], "another_path": {"mechanism": "associative: the centre takes a new group, and the bond breaks afterwards", "points": ["the reactants' complex", {"point": "saddle 2", "what": "Between the two ends of its descents, Si2–O7 forms.", "unstable_mode_per_cm": "67i", "that_mode_mostly_changes": ["Si2–O7"], "free_energy_at_25_C_kJ_per_mol": {"ωB97M-V": 82.1, "PBE0-D3(BJ)": 82.9, "r²SCAN-D4": 77.8, "LC-ωPBE-D3(BJ)": 87.0, "CCSD(T)": 93.2, "ωB97M-V in C-PCM": 83.1}, "energy_without_thermal_terms_by_ωB97M-V_kJ_per_mol": 34.5, "centre": "Si2", "centre's_charge": 0.69, "centre's_neighbours": [{"atoms": "Si2–F5", "group": "F, which leaves", "length_ang": 1.73, "bond_order": 0.45, "charge": -0.65, "hydrogen_bonds_accepted": 0}, {"atoms": "Si2–Si1", "group": "SiH₃", "length_ang": 2.344, "bond_order": 0.96, "charge": 0.34, "angle_from_the_leaving_atom": 101}, {"atoms": "Si2–Si3", "group": "SiH₃", "length_ang": 2.384, "bond_order": 0.9, "charge": 0.31, "angle_from_the_leaving_atom": 87}, {"atoms": "Si2–Si4", "group": "SiH₃", "length_ang": 2.41, "bond_order": 0.88, "charge": 0.25, "angle_from_the_leaving_atom": 160}, {"atoms": "Si2–O7", "group": "OH₂", "length_ang": 1.925, "bond_order": 0.41, "charge": -0.69, "hydrogen_bonds_accepted": 0, "angle_from_the_leaving_atom": 79}]}, {"point": "intermediate 1", "what": "an adduct", "molecules": "Si₄H₁₁OF + H₂O", "free_energy_at_25_C_kJ_per_mol": {"ωB97M-V": 77.1, "PBE0-D3(BJ)": 77.4, "r²SCAN-D4": 72.7, "LC-ωPBE-D3(BJ)": 80.7, "CCSD(T)": 89.2, "ωB97M-V in C-PCM": 80.0}, "energy_without_thermal_terms_by_ωB97M-V_kJ_per_mol": 31.1, "centre": "Si2", "centre's_charge": 0.72, "centre's_neighbours": [{"atoms": "Si2–F5", "group": "F, which leaves", "length_ang": 1.758, "bond_order": 0.41, "charge": -0.67, "hydrogen_bonds_accepted": 0}, {"atoms": "Si2–Si1", "group": "SiH₃", "length_ang": 2.437, "bond_order": 0.85, "charge": 0.2, "angle_from_the_leaving_atom": 169}, {"atoms": "Si2–Si3", "group": "SiH₃", "length_ang": 2.359, "bond_order": 0.93, "charge": 0.33, "angle_from_the_leaving_atom": 91}, {"atoms": "Si2–Si4", "group": "SiH₃", "length_ang": 2.358, "bond_order": 0.93, "charge": 0.34, "angle_from_the_leaving_atom": 92}, {"atoms": "Si2–O7", "group": "OH₂", "length_ang": 1.845, "bond_order": 0.47, "charge": -0.69, "hydrogen_bonds_accepted": 0, "angle_from_the_leaving_atom": 81}]}, {"point": "saddle 3", "what": "Between the two ends of its descents, Si2–F5 breaks and H20 moves from O7 to F5.", "unstable_mode_per_cm": "201i", "that_mode_mostly_changes": ["F5–H20", "Si2–F5"], "free_energy_at_25_C_kJ_per_mol": {"ωB97M-V": 111.4, "PBE0-D3(BJ)": 111.5, "r²SCAN-D4": 107.1, "LC-ωPBE-D3(BJ)": 110.8, "CCSD(T)": 126.8, "ωB97M-V in C-PCM": 115.3}, "energy_without_thermal_terms_by_ωB97M-V_kJ_per_mol": 66.0, "centre": "Si2", "centre's_charge": 0.53, "centre's_neighbours": [{"atoms": "Si2–F5", "group": "F, which leaves", "length_ang": 2.236, "bond_order": 0.16, "charge": -0.76, "hydrogen_bonds_accepted": 0}, {"atoms": "Si2–Si1", "group": "SiH₃", "length_ang": 2.375, "bond_order": 0.93, "charge": 0.31, "angle_from_the_leaving_atom": 168}, {"atoms": "Si2–Si3", "group": "SiH₃", "length_ang": 2.339, "bond_order": 0.96, "charge": 0.4, "angle_from_the_leaving_atom": 79}, {"atoms": "Si2–Si4", "group": "SiH₃", "length_ang": 2.337, "bond_order": 0.97, "charge": 0.42, "angle_from_the_leaving_atom": 79}, {"atoms": "Si2–O7", "group": "OH₂", "length_ang": 1.785, "bond_order": 0.56, "charge": -0.7, "hydrogen_bonds_accepted": 0, "angle_from_the_leaving_atom": 71}], "other_changing_bonds": [{"atoms": "F5–H20", "length_ang": 1.696, "bond_order": 0.09}]}, "the products' complex"], "barrier_at_25_C_kJ_per_mol": {"ωB97M-V": 111.4, "PBE0-D3(BJ)": 111.5, "r²SCAN-D4": 107.1, "LC-ωPBE-D3(BJ)": 110.8, "CCSD(T)": 126.8, "ωB97M-V in C-PCM": 115.3}}, "net_reaction": {"about": "That bond's reaction with the neutral reagent, between separate molecules in the continuum with no explicit water, each at 1 mol/L but for water, which is pure. Against eight measured equilibria, ωB97M-V's net reactions are 28 kJ/mol (109%) too favourable for the four in which HF replaces a borate's OH, and 6 (47%) off on average for the rest. Against the NBS tables (Wagman et al., J. Phys. Chem. Ref. Data 11, Suppl. 2, 1982), ωB97M-V in SMD hydrates a lone HF 14 kJ/mol (43%) too weakly, and a water 4 kJ/mol (16%) too strongly, which by itself makes the side with HF too high.", "smiles": "F[Si]([SiH3])([SiH3])[SiH3] + O >> F + O[Si]([SiH3])([SiH3])[SiH3]", "free_energy_at_25_C_kJ_per_mol": {"ωB97M-V": 31.5, "PBE0-D3(BJ)": 28.7, "r²SCAN-D4": 32.1, "LC-ωPBE-D3(BJ)": 29.7, "CCSD(T)": 30.8, "ωB97M-V in C-PCM": 28.6}, "energy_without_thermal_terms_by_ωB97M-V_kJ_per_mol": 39.8}, "starts_in_the_search": 12926, "series": ["Si–F, with H or SiH₃ on the centre, in which what changes is the number of SiH₃ groups on the centre", "Si(SiH₃)₃–F with each etchant"], "structures_ang": {"the separate cluster": ["F -0.665 1.652 -1.387", "Si -0.177 0.442 -0.370", "Si -0.262 -1.583 -1.567", "Si 2.020 0.928 0.317", "Si -1.659 0.408 1.457", "H 0.639 -1.534 -2.748", "H 0.185 -2.668 -0.656", "H -1.647 -1.870 -2.024", "H 2.937 0.975 -0.852", "H 2.462 -0.149 1.241", "H 2.073 2.232 1.028", "H -1.228 -0.676 2.378", "H -1.630 1.705 2.182", "H -3.047 0.138 1.001"], "the reactants' complex": ["Si 2.780 0.015 0.411", "Si 0.704 1.121 0.492", "Si -0.283 1.486 -1.609", "Si -0.757 0.244 2.117", "F 1.074 2.652 1.061", "O -2.528 -1.999 -0.805", "O 0.122 -1.365 -0.428", "H 3.880 0.978 0.693", "H 3.017 -0.581 -0.929", "H 2.844 -1.070 1.425", "H -1.684 0.991 -1.634", "H -0.307 2.943 -1.918", "H 0.481 0.802 -2.684", "H -0.989 1.261 3.180", "H -0.185 -0.970 2.754", "H -2.074 -0.111 1.526", "H -2.847 -1.691 -1.668", "H -3.016 -1.459 -0.162", "H 0.591 -1.648 -1.228", "H -0.824 -1.599 -0.594"], "saddle 1": ["Si -0.629 1.807 1.371", "Si 0.112 0.103 -0.074", "Si 2.464 0.234 0.497", "Si 0.353 0.573 -2.368", "F -1.768 -0.083 -0.506", "O -0.091 -1.557 0.429", "O -2.351 -2.387 0.215", "H -1.515 2.797 0.697", "H -1.414 1.193 2.481", "H 0.488 2.570 1.998", "H 2.933 1.616 0.169", "H 3.377 -0.689 -0.252", "H 2.804 0.028 1.942", "H 1.725 1.035 -2.727", "H 0.095 -0.673 -3.147", "H -0.602 1.606 -2.856", "H -1.290 -2.194 0.413", "H 0.670 -2.035 0.790", "H -2.536 -1.461 -0.134", "H -2.826 -2.486 1.061"], "the products' complex": ["Si 0.925 0.844 -2.007", "Si 0.246 -0.370 -0.109", "Si 1.681 0.118 1.691", "Si 0.244 -2.674 -0.562", "F -3.356 -1.359 0.394", "O -1.730 2.609 0.832", "O -1.338 0.052 0.297", "H 0.054 0.539 -3.173", "H 0.857 2.306 -1.739", "H 2.328 0.490 -2.352", "H 1.613 1.565 2.029", "H 3.081 -0.218 1.319", "H 1.306 -0.664 2.900", "H -0.657 -2.991 -1.701", "H 1.629 -3.083 -0.914", "H -0.199 -3.448 0.628", "H -1.133 2.902 1.539", "H -1.488 3.155 0.066", "H -1.515 1.017 0.506", "H -2.549 -0.791 0.357"], "saddle 2": ["Si 1.946 -0.111 -1.747", "Si 0.514 0.597 -0.031", "Si -0.488 2.688 -0.591", "Si -1.432 -0.680 -0.657", "F 1.621 1.482 0.961", "O -1.081 -2.201 2.390", "O 0.723 -0.626 1.441", "H 2.351 -1.534 -1.570", "H 3.194 0.697 -1.847", "H 1.234 -0.010 -3.052", "H -1.518 2.573 -1.664", "H -1.184 3.245 0.607", "H 0.492 3.725 -1.028", "H -1.313 -2.167 -0.584", "H -1.711 -0.342 -2.084", "H -2.665 -0.319 0.103", "H -1.028 -3.102 2.031", "H -0.978 -2.306 3.350", "H 1.307 -0.350 2.168", "H 0.016 -1.263 1.806"], "intermediate 1": ["Si 0.932 0.864 -1.106", "Si -0.063 -0.663 0.513", "Si 1.675 -0.390 2.084", "Si -0.015 -2.513 -0.948", "F -1.032 -1.549 1.681", "O -2.089 2.575 -0.694", "O -1.546 0.434 0.558", "H 0.208 1.014 -2.408", "H 1.178 2.262 -0.628", "H 2.277 0.313 -1.453", "H 1.344 0.770 2.962", "H 2.974 -0.080 1.425", "H 1.888 -1.566 2.976", "H -1.279 -2.530 -1.741", "H 1.108 -2.416 -1.922", "H 0.089 -3.834 -0.266", "H -1.484 3.317 -0.529", "H -2.132 2.490 -1.661", "H -1.730 1.300 0.031", "H -2.300 0.199 1.126"], "saddle 3": ["Si 1.089 0.821 -1.638", "Si 0.092 -0.518 0.053", "Si 1.338 -0.149 1.998", "Si -0.004 -2.688 -0.810", "F -1.205 -1.516 1.575", "O -1.866 2.741 0.080", "O -1.513 0.262 0.059", "H 0.368 0.763 -2.942", "H 1.215 2.260 -1.269", "H 2.468 0.302 -1.870", "H 0.561 0.747 2.897", "H 2.637 0.521 1.705", "H 1.631 -1.417 2.712", "H -1.408 -2.989 -1.198", "H 0.846 -2.839 -2.025", "H 0.450 -3.686 0.191", "H -1.084 3.207 0.421", "H -1.993 3.082 -0.821", "H -1.655 1.304 0.074", "H -1.967 -0.210 0.808"]}, "run_times": ["search by a learned potential (OrbMol-v2) plus a model of solvation, 3 runs (14 to 20 atoms): 19 to 1,196 s each on 16 vCPUs (AMD EPYC).", "convergence of saddles, with the descents to their ends, by B3LYP-D4 in C-PCM water, in PySCF, 3 runs (20 atoms): 305 to 634 s each on 8 vCPUs (AMD EPYC).", "relaxation of the lowest candidates by B3LYP-D4 in C-PCM water, in PySCF, 3 runs (20 atoms): 205 to 252 s each on 8 vCPUs (AMD EPYC).", "vibrations by B3LYP-D4 in C-PCM water, in PySCF, 8 runs (14 to 20 atoms): 125 to 524 s each on 16 vCPUs (AMD EPYC, Intel Xeon).", "relaxation of the lowest candidates by B3LYP-D4 in C-PCM water, in PySCF, 5 runs (2 to 15 atoms): 12 to 36 s each on 4 vCPUs (AMD EPYC).", "search by a learned potential (OrbMol-v2) plus a model of solvation, 3 runs (2 to 6 atoms): 10 to 25 s each on 4 vCPUs (AMD EPYC).", "vibrations by B3LYP-D4 in C-PCM water, in PySCF, 3 runs (2 to 6 atoms): 7 to 18 s each on 4 vCPUs (AMD EPYC).", "def2-TZVPD single points in PySCF, in four functionals in SMD water, and in ωB97M-V also in C-PCM and a vacuum, 11 runs (2 to 20 atoms): 11 to 437 s each on 4 vCPUs (AMD EPYC, Intel Xeon)."]}